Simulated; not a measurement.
{"material": "amorphous Al₂Zn₂O₅ on GaN", "family": "amorphous insulators on GaN and silicon carbide", "design": {"channel": "GaN", "host": "Zn", "guest": "Al", "share": 0.5, "nitrogen": 0}, "what": "one periodic stack of amorphous Al₂Zn₂O₅ and GaN(0001), with two interfaces", "formula": "Al30Ga120Zn30H18N120O84", "method": "Quenched from the melt with the learned potential PET-MAD, and partly relaxed in r²SCAN with the channel's inner planes held. The barriers use this stack's line-up, HSE06 edges for the channel, and dielectric-dependent PBE0 edges for the vibrating glass. The channel is two mirrored halves, whose backs are capped with hydrogen and face each other across a gap.", "check_against_measurements": {"summary": "Barriers for holes were compared with 18 photoemission values from three groups, mostly of simple oxides on GaN. A change of insulator within one group's values was 0.63 eV off, against 1.03 eV for predicting no change, but among the metal oxides alone it was hardly better than predicting no change. Barriers for electrons failed the same check (1.6 eV off, no better than no change), and oxynitrides, the interface's own dipole and the other properties are unchecked.", "properties": {"barrier for holes": {"bar": "missed, with an error in a change of 0.63 eV, where 0.5 was allowed and predicting no change gives 1.03", "least_change_taken_as_resolved": "0.65 eV"}}, "failed": {"barrier for electrons": "an error in a change of 1.63 eV, against a bar of 0.50 and 1.60 for predicting no change"}}, "known_limit": "Against 12 measured cases on GaN and SiC, ten of this method's conduction edges were within about 0.8 eV, as often high as low. MgO's was about 3 eV too low, and that of an oxide of Al and Ti 1.5 eV too high. So a change in the barrier for electrons between insulators was no better than predicting none.", "caveats": ["By our own rule, a cell is partly crystallised if its cations' strongest Bragg peak is over half a perfect crystal's. Glassy ones have 0.15 to 0.4 of it, and some lie between.", "The hybrid's gaps of these glasses can miss those of real films by about 2 eV either way. Silica's is 9.9 eV against a measured 8.9 (Afanas'ev and Stesmans, 2000), and MgO's barriers on GaN are 2.3 eV for holes and 0.1 for electrons, against a measured 1.2 and 2.8 (Supardan and colleagues, 2019)."], "against_photoemission": "This very pair wasn't compared. In the check's Al₂O₃ on GaN, the insulator's conduction edge over the channel's valence edge is 0.13 eV above the median of 3 series of measurements (whose values span 0.8 eV), and the barrier for holes is within 0.1 eV of the median of 2 series of measurements (whose values span 0.8 eV). In the check's Al₀.₆₄Ti₀.₃₆O₁.₆₈ on GaN, the insulator's conduction edge over the channel's valence edge is 1.55 eV above one group's measured value, and the barrier for holes is 0.66 eV above one group's measured value. In the check's ZnO on GaN, the barrier for holes is 0.71 eV below one group's measured value. This design may miss by another amount.", "quench_ps": 14.1, "partly_crystallised": false, "strongest_bragg_peak_of_the_cations": 0.467, "barriers_ev": {"electrons": 1.352, "holes": 0.794}, "r2scan_gap_at_one_k_point_ev": 1.679, "largest_force_left_ev_angstrom": 0.128, "structure_from_learned_potential": {"lattice_angstrom": [[9.567, 5.524, 0.0], [-9.567, 5.524, 0.0], [0.0, 0.0, 47.86]], "sites_fractional": [["Ga", 0.0017, 0.5033, 0.5884], ["Ga", 0.1727, 0.837, 0.5868], ["Ga", 0.0067, 0.9999, 0.5847], ["Ga", 0.1633, 0.3366, 0.5865], ["Ga", 0.3333, 0.6685, 0.5878], ["Ga", 0.3351, 0.1692, 0.5842], ["Ga", 0.4984, 0.4987, 0.5862], ["Ga", 0.6669, 0.8313, 0.5849], ["Ga", 0.5036, 0.0068, 0.5858], ["Ga", 0.6674, 0.3344, 0.5846], ["Ga", 0.8346, 0.6675, 0.5867], ["Ga", 0.831, 0.163, 0.5872], ["N", 0.1693, 0.6684, 0.5737], ["N", 0.3356, 0.0028, 0.5721], ["N", 0.1689, 0.1726, 0.5725], ["N", 0.332, 0.5023, 0.5734], ["N", 0.4997, 0.8354, 0.5737], ["N", 0.5005, 0.3362, 0.5719], ["N", 0.666, 0.6642, 0.5729], ["N", 0.8359, 0.9978, 0.573], ["N", 0.6704, 0.1686, 0.5722], ["N", 0.8359, 0.5017, 0.5734], ["N", 0.0033, 0.8313, 0.5726], ["N", 0.9958, 0.3334, 0.574], ["Ga", 0.167, 0.6667, 0.5326], ["Ga", 0.3334, 0.9998, 0.5316], ["Ga", 0.167, 0.1679, 0.5317], ["Ga", 0.333, 0.5005, 0.5323], ["Ga", 0.4992, 0.8332, 0.5323], ["Ga", 0.5001, 0.334, 0.5315], ["Ga", 0.6668, 0.666, 0.532], ["Ga", 0.8338, 0.0, 0.532], ["Ga", 0.6674, 0.1667, 0.5317], ["Ga", 0.8344, 0.5006, 0.5324], ["Ga", 0.0005, 0.8326, 0.532], ["Ga", 0.9991, 0.3335, 0.5327], ["N", 0.0, 0.5, 0.5186], ["N", 0.1667, 0.8333, 0.5186], ["N", 0.0, 0.0, 0.5186], ["N", 0.1667, 0.3333, 0.5186], ["N", 0.3333, 0.6667, 0.5186], ["N", 0.3333, 0.1667, 0.5186], ["N", 0.5, 0.5, 0.5186], ["N", 0.6667, 0.8333, 0.5186], ["N", 0.5, 0.0, 0.5186], ["N", 0.6667, 0.3333, 0.5186], ["N", 0.8333, 0.6667, 0.5186], ["N", 0.8333, 0.1667, 0.5186], ["Ga", 0.0, 0.5, 0.4777], ["Ga", 0.1667, 0.8333, 0.4777], ["Ga", 0.0, 0.0, 0.4777], ["Ga", 0.1667, 0.3333, 0.4777], ["Ga", 0.3333, 0.6667, 0.4777], ["Ga", 0.3333, 0.1667, 0.4777], ["Ga", 0.5, 0.5, 0.4777], ["Ga", 0.6667, 0.8333, 0.4777], ["Ga", 0.5, 0.0, 0.4777], ["Ga", 0.6667, 0.3333, 0.4777], ["Ga", 0.8333, 0.6667, 0.4777], ["Ga", 0.8333, 0.1667, 0.4777], ["N", 0.1667, 0.6667, 0.4643], ["N", 0.3333, 1.0, 0.4643], ["N", 0.1667, 0.1667, 0.4643], ["N", 0.3333, 0.5, 0.4643], ["N", 0.5, 0.8333, 0.4643], ["N", 0.5, 0.3333, 0.4643], ["N", 0.6667, 0.6667, 0.4643], ["N", 0.8333, 1.0, 0.4643], ["N", 0.6667, 0.1667, 0.4643], ["N", 0.8333, 0.5, 0.4643], ["N", 0.0, 0.8333, 0.4643], ["N", 1.0, 0.3333, 0.4643], ["Ga", 0.1667, 0.6667, 0.4234], ["Ga", 0.3333, 1.0, 0.4234], ["Ga", 0.1667, 0.1667, 0.4234], ["Ga", 0.3333, 0.5, 0.4234], ["Ga", 0.5, 0.8333, 0.4234], ["Ga", 0.5, 0.3333, 0.4234], ["Ga", 0.6667, 0.6667, 0.4234], ["Ga", 0.8333, 1.0, 0.4234], ["Ga", 0.6667, 0.1667, 0.4234], ["Ga", 0.8333, 0.5, 0.4234], ["Ga", 0.0, 0.8333, 0.4234], ["Ga", 1.0, 0.3333, 0.4234], ["N", 0.0, 0.5, 0.4101], ["N", 0.1667, 0.8333, 0.4101], ["N", 0.0, 0.0, 0.4101], ["N", 0.1667, 0.3333, 0.4101], ["N", 0.3333, 0.6667, 0.4101], ["N", 0.3333, 0.1667, 0.4101], ["N", 0.5, 0.5, 0.4101], ["N", 0.6667, 0.8333, 0.4101], ["N", 0.5, 0.0, 0.4101], ["N", 0.6667, 0.3333, 0.4101], ["N", 0.8333, 0.6667, 0.4101], ["N", 0.8333, 0.1667, 0.4101], ["Ga", 0.0, 0.5, 0.3692], ["Ga", 0.1667, 0.8333, 0.3692], ["Ga", 0.0, 0.0, 0.3692], ["Ga", 0.1667, 0.3333, 0.3692], ["Ga", 0.3333, 0.6667, 0.3692], ["Ga", 0.3333, 0.1667, 0.3692], ["Ga", 0.5, 0.5, 0.3692], ["Ga", 0.6667, 0.8333, 0.3692], ["Ga", 0.5, 0.0, 0.3692], ["Ga", 0.6667, 0.3333, 0.3692], ["Ga", 0.8333, 0.6667, 0.3692], ["Ga", 0.8333, 0.1667, 0.3692], ["N", 0.1667, 0.6667, 0.3558], ["N", 0.3333, 1.0, 0.3558], ["N", 0.1667, 0.1667, 0.3558], ["N", 0.3333, 0.5, 0.3558], ["N", 0.5, 0.8333, 0.3558], ["N", 0.5, 0.3333, 0.3558], ["N", 0.6667, 0.6667, 0.3558], ["N", 0.8333, 1.0, 0.3558], ["N", 0.6667, 0.1667, 0.3558], ["N", 0.8333, 0.5, 0.3558], ["N", 0.0, 0.8333, 0.3558], ["N", 1.0, 0.3333, 0.3558], ["H", 0.3333, 1.0, 0.3345], ["H", 0.1667, 0.1667, 0.3345], ["H", 0.3333, 0.5, 0.3345], ["H", 0.5, 0.8333, 0.3345], ["H", 0.6667, 0.6667, 0.3345], ["H", 0.6667, 0.1667, 0.3345], ["H", 0.8333, 0.5, 0.3345], ["H", 0.0, 0.8333, 0.3345], ["H", 1.0, 0.3333, 0.3345], ["Ga", 0.0018, 0.5043, 0.0002], ["Ga", 0.17, 0.8312, 0.9992], ["Ga", 0.0003, 0.0014, 0.0012], ["Ga", 0.1708, 0.3316, 0.9981], ["Ga", 0.3235, 0.6602, 0.9977], ["Ga", 0.3301, 0.1617, 0.0003], ["Ga", 0.4984, 0.5021, 1.0], ["Ga", 0.6674, 0.8333, 0.0014], ["Ga", 0.4982, 0.0015, 0.0017], ["Ga", 0.6693, 0.3366, 0.0017], ["Ga", 0.8309, 0.6662, 0.0005], ["Ga", 0.8325, 0.1655, 0.0025], ["N", 0.1658, 0.6657, 0.0143], ["N", 0.3323, 0.9994, 0.0147], ["N", 0.1668, 0.1662, 0.014], ["N", 0.3315, 0.4991, 0.0131], ["N", 0.4958, 0.8298, 0.0112], ["N", 0.4983, 0.3328, 0.0118], ["N", 0.666, 0.6664, 0.0142], ["N", 0.8331, 0.9993, 0.0147], ["N", 0.6668, 0.1684, 0.0146], ["N", 0.8347, 0.5025, 0.0141], ["N", 0.0004, 0.8327, 0.0118], ["N", 0.0029, 0.3347, 0.0114], ["Ga", 0.1672, 0.6669, 0.0544], ["Ga", 0.3327, 0.9998, 0.0547], ["Ga", 0.167, 0.1673, 0.0544], ["Ga", 0.3328, 0.5, 0.0538], ["Ga", 0.4985, 0.8319, 0.0536], ["Ga", 0.4993, 0.3332, 0.0539], ["Ga", 0.6666, 0.6663, 0.0547], ["Ga", 0.8335, 0.9997, 0.0551], ["Ga", 0.6665, 0.1668, 0.055], ["Ga", 0.8342, 0.5007, 0.0547], ["Ga", 0.0007, 0.8332, 0.0538], ["Ga", 0.0017, 0.3344, 0.0537], ["N", 0.0, 0.5, 0.0676], ["N", 0.1667, 0.8333, 0.0676], ["N", 0.0, 0.0, 0.0676], ["N", 0.1667, 0.3333, 0.0676], ["N", 0.3333, 0.6667, 0.0676], ["N", 0.3333, 0.1667, 0.0676], ["N", 0.5, 0.5, 0.0676], ["N", 0.6667, 0.8333, 0.0676], ["N", 0.5, 0.0, 0.0676], ["N", 0.6667, 0.3333, 0.0676], ["N", 0.8333, 0.6667, 0.0676], ["N", 0.8333, 0.1667, 0.0676], ["Ga", 0.0, 0.5, 0.1085], ["Ga", 0.1667, 0.8333, 0.1085], ["Ga", 0.0, 0.0, 0.1085], ["Ga", 0.1667, 0.3333, 0.1085], ["Ga", 0.3333, 0.6667, 0.1085], ["Ga", 0.3333, 0.1667, 0.1085], ["Ga", 0.5, 0.5, 0.1085], ["Ga", 0.6667, 0.8333, 0.1085], ["Ga", 0.5, 0.0, 0.1085], ["Ga", 0.6667, 0.3333, 0.1085], ["Ga", 0.8333, 0.6667, 0.1085], ["Ga", 0.8333, 0.1667, 0.1085], ["N", 0.1667, 0.6667, 0.1219], ["N", 0.3333, 1.0, 0.1219], ["N", 0.1667, 0.1667, 0.1219], ["N", 0.3333, 0.5, 0.1219], ["N", 0.5, 0.8333, 0.1219], ["N", 0.5, 0.3333, 0.1219], ["N", 0.6667, 0.6667, 0.1219], ["N", 0.8333, 1.0, 0.1219], ["N", 0.6667, 0.1667, 0.1219], ["N", 0.8333, 0.5, 0.1219], ["N", 0.0, 0.8333, 0.1219], ["N", 1.0, 0.3333, 0.1219], ["Ga", 0.1667, 0.6667, 0.1628], ["Ga", 0.3333, 1.0, 0.1628], ["Ga", 0.1667, 0.1667, 0.1628], ["Ga", 0.3333, 0.5, 0.1628], ["Ga", 0.5, 0.8333, 0.1628], ["Ga", 0.5, 0.3333, 0.1628], ["Ga", 0.6667, 0.6667, 0.1628], ["Ga", 0.8333, 1.0, 0.1628], ["Ga", 0.6667, 0.1667, 0.1628], ["Ga", 0.8333, 0.5, 0.1628], ["Ga", 0.0, 0.8333, 0.1628], ["Ga", 1.0, 0.3333, 0.1628], ["N", 0.0, 0.5, 0.1762], ["N", 0.1667, 0.8333, 0.1762], ["N", 0.0, 0.0, 0.1762], ["N", 0.1667, 0.3333, 0.1762], ["N", 0.3333, 0.6667, 0.1762], ["N", 0.3333, 0.1667, 0.1762], ["N", 0.5, 0.5, 0.1762], ["N", 0.6667, 0.8333, 0.1762], ["N", 0.5, 0.0, 0.1762], ["N", 0.6667, 0.3333, 0.1762], ["N", 0.8333, 0.6667, 0.1762], ["N", 0.8333, 0.1667, 0.1762], ["Ga", 0.0, 0.5, 0.2171], ["Ga", 0.1667, 0.8333, 0.2171], ["Ga", 0.0, 0.0, 0.2171], ["Ga", 0.1667, 0.3333, 0.2171], ["Ga", 0.3333, 0.6667, 0.2171], ["Ga", 0.3333, 0.1667, 0.2171], ["Ga", 0.5, 0.5, 0.2171], ["Ga", 0.6667, 0.8333, 0.2171], ["Ga", 0.5, 0.0, 0.2171], ["Ga", 0.6667, 0.3333, 0.2171], ["Ga", 0.8333, 0.6667, 0.2171], ["Ga", 0.8333, 0.1667, 0.2171], ["N", 0.1667, 0.6667, 0.2304], ["N", 0.3333, 1.0, 0.2304], ["N", 0.1667, 0.1667, 0.2304], ["N", 0.3333, 0.5, 0.2304], ["N", 0.5, 0.8333, 0.2304], ["N", 0.5, 0.3333, 0.2304], ["N", 0.6667, 0.6667, 0.2304], ["N", 0.8333, 1.0, 0.2304], ["N", 0.6667, 0.1667, 0.2304], ["N", 0.8333, 0.5, 0.2304], ["N", 0.0, 0.8333, 0.2304], ["N", 1.0, 0.3333, 0.2304], ["H", 0.3333, 1.0, 0.2518], ["H", 0.1667, 0.1667, 0.2518], ["H", 0.3333, 0.5, 0.2518], ["H", 0.5, 0.8333, 0.2518], ["H", 0.6667, 0.6667, 0.2518], ["H", 0.6667, 0.1667, 0.2518], ["H", 0.8333, 0.5, 0.2518], ["H", 0.0, 0.8333, 0.2518], ["H", 1.0, 0.3333, 0.2518], ["O", 0.9244, 0.9024, 0.7255], ["Al", 0.0114, 0.6742, 0.892], ["Al", 0.6697, 0.1754, 0.9506], ["O", 0.2928, 0.1166, 0.9619], ["Al", 0.1653, 0.1473, 0.9458], ["Al", 0.8347, 0.5094, 0.9469], ["Al", 0.3454, 0.5593, 0.8275], ["O", 0.5486, 0.8892, 0.6648], ["O", 0.4891, 0.9186, 0.7692], ["O", 0.1517, 0.3379, 0.626], ["O", 0.9941, 0.5378, 0.9619], ["O", 0.4956, 0.8723, 0.8789], ["Zn", 0.0168, 0.6863, 0.6451], ["O", 0.6874, 0.586, 0.7138], ["O", 0.6574, 0.6958, 0.9121], ["O", 0.6395, 0.3218, 0.6224], ["Al", 0.1884, 0.009, 0.645], ["O", 0.9961, 0.3588, 0.763], ["Zn", 0.5329, 0.8913, 0.8335], ["O", 0.3748, 0.6292, 0.7928], ["Zn", 0.8528, 0.0211, 0.704], ["Zn", 0.3359, 0.4874, 0.9415], ["Al", 0.3304, 0.8581, 0.8909], ["Zn", 0.3145, 0.3242, 0.6396], ["O", 0.2192, 0.3886, 0.8134], ["O", 0.8134, 0.1678, 0.6925], ["Al", 0.4998, 0.1734, 0.641], ["Al", 0.4969, 0.5111, 0.7044], ["Al", 0.6635, 0.6722, 0.9472], ["Zn", 0.1087, 0.0035, 0.7485], ["Zn", 0.0013, 0.1437, 0.6419], ["O", 0.837, 0.6683, 0.6254], ["O", 0.3407, 0.8163, 0.8188], ["O", 0.6681, 0.8442, 0.7143], ["O", 0.693, 0.2243, 0.7671], ["O", 0.9036, 0.8876, 0.8039], ["Al", 0.3446, 0.7669, 0.7839], ["Zn", 0.6795, 0.2178, 0.7029], ["O", 0.3728, 0.7872, 0.7071], ["O", 0.1387, 0.1458, 0.7766], ["O", 0.8712, 0.5338, 0.7718], ["O", 0.1217, 0.8715, 0.7733], ["Al", 0.7568, 0.8692, 0.7864], ["Zn", 0.8816, 0.8368, 0.6454], ["O", 0.1797, 0.705, 0.908], ["O", 0.843, 0.9677, 0.6636], ["O", 0.0199, 0.5281, 0.6268], ["O", 0.2702, 0.6047, 0.9611], ["O", 0.8738, 0.5675, 0.6744], ["Zn", 0.3749, 0.8745, 0.6463], ["O", 0.5175, 0.0353, 0.6242], ["O", 0.1731, 0.169, 0.6645], ["Zn", 0.4372, 0.9387, 0.7321], ["Zn", 0.6903, 0.5161, 0.7851], ["Al", 0.1826, 0.7163, 0.8393], ["O", 0.7886, 0.0268, 0.7701], ["Zn", 0.2459, 0.6029, 0.7222], ["Zn", 0.8637, 0.348, 0.8985], ["O", 0.7092, 0.8386, 0.963], ["Zn", 0.0103, 0.1665, 0.8965], ["Zn", 0.0596, 0.858, 0.7047], ["Al", 0.9063, 0.5417, 0.8254], ["O", 0.0564, 0.2023, 0.7186], ["Al", 0.5173, 0.7807, 0.6945], ["O", 0.873, 0.5285, 0.9114], ["Zn", 0.1068, 0.9713, 0.804], ["O", 0.0992, 0.0374, 0.8429], ["O", 0.6927, 0.1937, 0.916], ["O", 0.9973, 0.8202, 0.8988], ["O", 0.9226, 0.1294, 0.8286], ["Al", 0.1882, 0.4814, 0.8848], ["O", 0.418, 0.5711, 0.7283], ["O", 0.6984, 0.7198, 0.7644], ["O", 0.3854, 0.3255, 0.6999], ["O", 0.7939, 0.8493, 0.8595], ["Zn", 0.9847, 0.3292, 0.6998], ["O", 0.343, 0.1705, 0.6236], ["O", 0.5091, 0.5396, 0.9621], ["Zn", 0.1541, 0.5011, 0.6478], ["O", 0.5, 0.6259, 0.676], ["O", 0.2333, 0.5874, 0.8524], ["O", 0.3416, 0.5513, 0.9048], ["O", 0.7935, 0.6334, 0.9613], ["O", 0.7099, 0.3444, 0.963], ["O", 0.8218, 0.1238, 0.6251], ["O", 0.8027, 0.208, 0.8695], ["Al", 0.3351, 0.9901, 0.9475], ["O", 0.1493, 0.4875, 0.6885], ["Al", 0.8421, 0.3707, 0.7575], ["O", 0.0415, 0.0025, 0.6225], ["O", 0.2032, 0.3112, 0.9604], ["O", 0.4932, 0.4352, 0.7808], ["Al", 0.8425, 0.5572, 0.7099], ["O", 0.345, 0.6693, 0.6286], ["O", 0.6387, 0.8191, 0.8137], ["O", 0.2146, 0.8323, 0.9629], ["O", 0.6529, 0.0811, 0.818], ["O", 0.8228, 0.3972, 0.7212], ["O", 0.4862, 0.5907, 0.8487], ["O", 0.7918, 0.1267, 0.9643], ["Al", 0.0495, 0.6897, 0.7651], ["Zn", 0.6599, 0.049, 0.8896], ["Zn", 0.6795, 0.682, 0.8352], ["O", 0.8411, 0.0185, 0.9125], ["O", 0.2085, 0.6834, 0.7578], ["Zn", 0.8354, 0.8358, 0.897], ["O", 0.8939, 0.3755, 0.8208], ["O", 0.647, 0.8112, 0.6241], ["O", 0.498, 0.118, 0.7198], ["O", 0.0642, 0.4397, 0.9132], ["Zn", 0.1537, 0.9846, 0.8816], ["O", 0.2262, 0.8596, 0.8634], ["Zn", 0.3055, 0.3119, 0.7846], ["Al", 0.7504, 0.7599, 0.7294], ["O", 0.0749, 0.6401, 0.8072], ["O", 0.5046, 0.0489, 0.9639], ["O", 0.9968, 0.0351, 0.9626], ["Zn", 0.9835, 0.1765, 0.7599], ["Zn", 0.0724, 0.4396, 0.7989], ["Zn", 0.5129, 0.6729, 0.8855], ["O", 0.5706, 0.2682, 0.6735], ["Al", 0.1954, 0.2045, 0.7009], ["Al", 0.8139, 0.2027, 0.8335], ["Al", 0.9091, 0.9675, 0.8358], ["Al", 0.4974, 0.66, 0.6396], ["Zn", 0.1236, 0.2315, 0.838], ["O", 0.1508, 0.1196, 0.9103], ["O", 0.1236, 0.3115, 0.8728], ["O", 0.3471, 0.0427, 0.6653], ["Zn", 0.4863, 0.5965, 0.7662], ["O", 0.9998, 0.6129, 0.8576], ["O", 0.7634, 0.57, 0.8227], ["O", 0.358, 0.9949, 0.9123], ["Zn", 0.741, 0.4596, 0.6483], ["O", 0.2237, 0.0675, 0.7136], ["O", 0.1997, 0.8578, 0.6255], ["O", 0.0538, 0.8638, 0.666], ["Al", 0.7046, 0.9738, 0.645], ["Al", 0.8339, 0.0052, 0.9487], ["Al", 0.6523, 0.0658, 0.7807], ["O", 0.9909, 0.6919, 0.7277], ["Al", 0.4088, 0.1609, 0.6956], ["Al", 0.139, 0.5902, 0.9376], ["O", 0.4758, 0.5006, 0.6255]]}, "structure_after_r2scan": {"lattice_angstrom": [[9.567, 5.524, 0.0], [-9.567, 5.524, 0.0], [0.0, 0.0, 47.86]], "sites_fractional": [["Ga", 0.0018, 0.5028, 0.5885], ["Ga", 0.1726, 0.8362, 0.587], ["Ga", 0.0069, 0.9995, 0.585], ["Ga", 0.1634, 0.3361, 0.5867], ["Ga", 0.3334, 0.6677, 0.588], ["Ga", 0.3349, 0.1685, 0.5844], ["Ga", 0.4982, 0.4981, 0.5863], ["Ga", 0.6672, 0.831, 0.5851], ["Ga", 0.5031, 0.0057, 0.586], ["Ga", 0.6675, 0.334, 0.5849], ["Ga", 0.8345, 0.6672, 0.5869], ["Ga", 0.8309, 0.1621, 0.5874], ["N", 0.1695, 0.6679, 0.5737], ["N", 0.3355, 0.0023, 0.5721], ["N", 0.169, 0.1722, 0.5725], ["N", 0.3319, 0.5016, 0.5734], ["N", 0.4999, 0.8349, 0.5737], ["N", 0.5005, 0.3356, 0.5721], ["N", 0.6658, 0.6638, 0.5729], ["N", 0.8362, 0.9973, 0.573], ["N", 0.6703, 0.168, 0.5723], ["N", 0.8358, 0.5012, 0.5735], ["N", 0.0036, 0.8312, 0.5726], ["N", 0.9958, 0.3327, 0.5741], ["Ga", 0.1672, 0.6668, 0.5328], ["Ga", 0.3334, 0.9998, 0.5318], ["Ga", 0.1671, 0.168, 0.5319], ["Ga", 0.333, 0.5004, 0.5324], ["Ga", 0.4992, 0.8333, 0.5325], ["Ga", 0.5001, 0.334, 0.5317], ["Ga", 0.6668, 0.6659, 0.5321], ["Ga", 0.8338, 1.0, 0.5322], ["Ga", 0.6675, 0.1668, 0.5319], ["Ga", 0.8344, 0.5006, 0.5326], ["Ga", 0.0006, 0.8325, 0.5321], ["Ga", 0.999, 0.3335, 0.5328], ["N", 0.0, 0.5, 0.5186], ["N", 0.1667, 0.8333, 0.5186], ["N", 0.0, 0.0, 0.5186], ["N", 0.1667, 0.3333, 0.5186], ["N", 0.3333, 0.6667, 0.5186], ["N", 0.3333, 0.1667, 0.5186], ["N", 0.5, 0.5, 0.5186], ["N", 0.6667, 0.8333, 0.5186], ["N", 0.5, 0.0, 0.5186], ["N", 0.6667, 0.3333, 0.5186], ["N", 0.8333, 0.6667, 0.5186], ["N", 0.8333, 0.1667, 0.5186], ["Ga", 0.0, 0.5, 0.4777], ["Ga", 0.1667, 0.8333, 0.4777], ["Ga", 0.0, 0.0, 0.4777], ["Ga", 0.1667, 0.3333, 0.4777], ["Ga", 0.3333, 0.6667, 0.4777], ["Ga", 0.3333, 0.1667, 0.4777], ["Ga", 0.5, 0.5, 0.4777], ["Ga", 0.6667, 0.8333, 0.4777], ["Ga", 0.5, 0.0, 0.4777], ["Ga", 0.6667, 0.3333, 0.4777], ["Ga", 0.8333, 0.6667, 0.4777], ["Ga", 0.8333, 0.1667, 0.4777], ["N", 0.1667, 0.6667, 0.4643], ["N", 0.3333, 1.0, 0.4643], ["N", 0.1667, 0.1667, 0.4643], ["N", 0.3333, 0.5, 0.4643], ["N", 0.5, 0.8333, 0.4643], ["N", 0.5, 0.3333, 0.4643], ["N", 0.6667, 0.6667, 0.4643], ["N", 0.8333, 1.0, 0.4643], ["N", 0.6667, 0.1667, 0.4643], ["N", 0.8333, 0.5, 0.4643], ["N", 0.0, 0.8333, 0.4643], ["N", 1.0, 0.3333, 0.4643], ["Ga", 0.1667, 0.6667, 0.4234], ["Ga", 0.3333, 1.0, 0.4234], ["Ga", 0.1667, 0.1667, 0.4234], ["Ga", 0.3333, 0.5, 0.4234], ["Ga", 0.5, 0.8333, 0.4234], ["Ga", 0.5, 0.3333, 0.4234], ["Ga", 0.6667, 0.6667, 0.4234], ["Ga", 0.8333, 1.0, 0.4234], ["Ga", 0.6667, 0.1667, 0.4234], ["Ga", 0.8333, 0.5, 0.4234], ["Ga", 0.0, 0.8333, 0.4234], ["Ga", 1.0, 0.3333, 0.4234], ["N", 0.0, 0.5, 0.4101], ["N", 0.1667, 0.8333, 0.4101], ["N", 0.0, 0.0, 0.4101], ["N", 0.1667, 0.3333, 0.4101], ["N", 0.3333, 0.6667, 0.4101], ["N", 0.3333, 0.1667, 0.4101], ["N", 0.5, 0.5, 0.4101], ["N", 0.6667, 0.8333, 0.4101], ["N", 0.5, 0.0, 0.4101], ["N", 0.6667, 0.3333, 0.4101], ["N", 0.8333, 0.6667, 0.4101], ["N", 0.8333, 0.1667, 0.4101], ["Ga", 0.0, 0.5, 0.3692], ["Ga", 0.1667, 0.8333, 0.3692], ["Ga", 0.0, 0.0, 0.3692], ["Ga", 0.1667, 0.3333, 0.3692], ["Ga", 0.3333, 0.6667, 0.3692], ["Ga", 0.3333, 0.1667, 0.3692], ["Ga", 0.5, 0.5, 0.3692], ["Ga", 0.6667, 0.8333, 0.3692], ["Ga", 0.5, 0.0, 0.3692], ["Ga", 0.6667, 0.3333, 0.3692], ["Ga", 0.8333, 0.6667, 0.3692], ["Ga", 0.8333, 0.1667, 0.3692], ["N", 0.1667, 0.6667, 0.3558], ["N", 0.3333, 1.0, 0.3558], ["N", 0.1667, 0.1667, 0.3558], ["N", 0.3333, 0.5, 0.3558], ["N", 0.5, 0.8333, 0.3558], ["N", 0.5, 0.3333, 0.3558], ["N", 0.6667, 0.6667, 0.3558], ["N", 0.8333, 1.0, 0.3558], ["N", 0.6667, 0.1667, 0.3558], ["N", 0.8333, 0.5, 0.3558], ["N", 0.0, 0.8333, 0.3558], ["N", 1.0, 0.3333, 0.3558], ["H", 0.3333, 1.0, 0.3345], ["H", 0.1667, 0.1667, 0.3345], ["H", 0.3333, 0.5, 0.3345], ["H", 0.5, 0.8333, 0.3345], ["H", 0.6667, 0.6667, 0.3345], ["H", 0.6667, 0.1667, 0.3345], ["H", 0.8333, 0.5, 0.3345], ["H", 0.0, 0.8333, 0.3345], ["H", 1.0, 0.3333, 0.3345], ["Ga", 0.0009, 0.5046, 0.9997], ["Ga", 0.1686, 0.8316, 0.9991], ["Ga", 0.9986, 0.0017, 0.0008], ["Ga", 0.1696, 0.3317, 0.9979], ["Ga", 0.3221, 0.6596, 0.9974], ["Ga", 0.328, 0.1615, 0.9998], ["Ga", 0.4971, 0.5018, 0.9997], ["Ga", 0.6659, 0.8329, 0.0012], ["Ga", 0.4965, 0.0017, 0.0012], ["Ga", 0.6682, 0.3364, 0.0012], ["Ga", 0.8295, 0.6658, 0.0001], ["Ga", 0.8305, 0.1653, 0.0019], ["N", 0.1648, 0.6658, 0.0142], ["N", 0.3314, 0.0001, 0.0146], ["N", 0.1655, 0.1661, 0.0138], ["N", 0.3305, 0.4989, 0.0131], ["N", 0.4947, 0.8301, 0.0111], ["N", 0.4972, 0.3324, 0.0117], ["N", 0.6651, 0.6662, 0.0141], ["N", 0.8317, 0.9995, 0.0146], ["N", 0.6656, 0.1683, 0.0144], ["N", 0.8337, 0.5024, 0.0139], ["N", 0.9988, 0.8329, 0.0117], ["N", 0.0013, 0.3344, 0.0113], ["Ga", 0.167, 0.6669, 0.0542], ["Ga", 0.3327, 1.0, 0.0546], ["Ga", 0.1669, 0.1672, 0.0542], ["Ga", 0.3326, 0.5, 0.0536], ["Ga", 0.4982, 0.832, 0.0534], ["Ga", 0.4991, 0.3331, 0.0536], ["Ga", 0.6665, 0.6663, 0.0545], ["Ga", 0.8334, 0.9998, 0.0549], ["Ga", 0.6663, 0.1668, 0.0548], ["Ga", 0.834, 0.5008, 0.0545], ["Ga", 0.0004, 0.8332, 0.0535], ["Ga", 0.0014, 0.3343, 0.0534], ["N", 0.0, 0.5, 0.0676], ["N", 0.1667, 0.8333, 0.0676], ["N", 0.0, 0.0, 0.0676], ["N", 0.1667, 0.3333, 0.0676], ["N", 0.3333, 0.6667, 0.0676], ["N", 0.3333, 0.1667, 0.0676], ["N", 0.5, 0.5, 0.0676], ["N", 0.6667, 0.8333, 0.0676], ["N", 0.5, 0.0, 0.0676], ["N", 0.6667, 0.3333, 0.0676], ["N", 0.8333, 0.6667, 0.0676], ["N", 0.8333, 0.1667, 0.0676], ["Ga", 0.0, 0.5, 0.1085], ["Ga", 0.1667, 0.8333, 0.1085], ["Ga", 0.0, 0.0, 0.1085], ["Ga", 0.1667, 0.3333, 0.1085], ["Ga", 0.3333, 0.6667, 0.1085], ["Ga", 0.3333, 0.1667, 0.1085], ["Ga", 0.5, 0.5, 0.1085], ["Ga", 0.6667, 0.8333, 0.1085], ["Ga", 0.5, 0.0, 0.1085], ["Ga", 0.6667, 0.3333, 0.1085], ["Ga", 0.8333, 0.6667, 0.1085], ["Ga", 0.8333, 0.1667, 0.1085], ["N", 0.1667, 0.6667, 0.1219], ["N", 0.3333, 1.0, 0.1219], ["N", 0.1667, 0.1667, 0.1219], ["N", 0.3333, 0.5, 0.1219], ["N", 0.5, 0.8333, 0.1219], ["N", 0.5, 0.3333, 0.1219], ["N", 0.6667, 0.6667, 0.1219], ["N", 0.8333, 1.0, 0.1219], ["N", 0.6667, 0.1667, 0.1219], ["N", 0.8333, 0.5, 0.1219], ["N", 0.0, 0.8333, 0.1219], ["N", 1.0, 0.3333, 0.1219], ["Ga", 0.1667, 0.6667, 0.1628], ["Ga", 0.3333, 1.0, 0.1628], ["Ga", 0.1667, 0.1667, 0.1628], ["Ga", 0.3333, 0.5, 0.1628], ["Ga", 0.5, 0.8333, 0.1628], ["Ga", 0.5, 0.3333, 0.1628], ["Ga", 0.6667, 0.6667, 0.1628], ["Ga", 0.8333, 1.0, 0.1628], ["Ga", 0.6667, 0.1667, 0.1628], ["Ga", 0.8333, 0.5, 0.1628], ["Ga", 0.0, 0.8333, 0.1628], ["Ga", 1.0, 0.3333, 0.1628], ["N", 0.0, 0.5, 0.1762], ["N", 0.1667, 0.8333, 0.1762], ["N", 0.0, 0.0, 0.1762], ["N", 0.1667, 0.3333, 0.1762], ["N", 0.3333, 0.6667, 0.1762], ["N", 0.3333, 0.1667, 0.1762], ["N", 0.5, 0.5, 0.1762], ["N", 0.6667, 0.8333, 0.1762], ["N", 0.5, 0.0, 0.1762], ["N", 0.6667, 0.3333, 0.1762], ["N", 0.8333, 0.6667, 0.1762], ["N", 0.8333, 0.1667, 0.1762], ["Ga", 0.0, 0.5, 0.2171], ["Ga", 0.1667, 0.8333, 0.2171], ["Ga", 0.0, 0.0, 0.2171], ["Ga", 0.1667, 0.3333, 0.2171], ["Ga", 0.3333, 0.6667, 0.2171], ["Ga", 0.3333, 0.1667, 0.2171], ["Ga", 0.5, 0.5, 0.2171], ["Ga", 0.6667, 0.8333, 0.2171], ["Ga", 0.5, 0.0, 0.2171], ["Ga", 0.6667, 0.3333, 0.2171], ["Ga", 0.8333, 0.6667, 0.2171], ["Ga", 0.8333, 0.1667, 0.2171], ["N", 0.1667, 0.6667, 0.2304], ["N", 0.3333, 1.0, 0.2304], ["N", 0.1667, 0.1667, 0.2304], ["N", 0.3333, 0.5, 0.2304], ["N", 0.5, 0.8333, 0.2304], ["N", 0.5, 0.3333, 0.2304], ["N", 0.6667, 0.6667, 0.2304], ["N", 0.8333, 1.0, 0.2304], ["N", 0.6667, 0.1667, 0.2304], ["N", 0.8333, 0.5, 0.2304], ["N", 0.0, 0.8333, 0.2304], ["N", 1.0, 0.3333, 0.2304], ["H", 0.3333, 1.0, 0.2518], ["H", 0.1667, 0.1667, 0.2518], ["H", 0.3333, 0.5, 0.2518], ["H", 0.5, 0.8333, 0.2518], ["H", 0.6667, 0.6667, 0.2518], ["H", 0.6667, 0.1667, 0.2518], ["H", 0.8333, 0.5, 0.2518], ["H", 0.0, 0.8333, 0.2518], ["H", 1.0, 0.3333, 0.2518], ["O", 0.9255, 0.9012, 0.7257], ["Al", 0.0104, 0.6722, 0.8922], ["Al", 0.6649, 0.1743, 0.9497], ["O", 0.2886, 0.1178, 0.9614], ["Al", 0.1591, 0.1471, 0.9452], ["Al", 0.8331, 0.5084, 0.9465], ["Al", 0.3449, 0.557, 0.8277], ["O", 0.5486, 0.8849, 0.6648], ["O", 0.4913, 0.9163, 0.7696], ["O", 0.1516, 0.3365, 0.6261], ["O", 0.9924, 0.5363, 0.9615], ["O", 0.4948, 0.869, 0.88], ["Zn", 0.0134, 0.6829, 0.6454], ["O", 0.6891, 0.5848, 0.714], ["O", 0.6536, 0.694, 0.9118], ["O", 0.6387, 0.3193, 0.6226], ["Al", 0.1879, 0.0074, 0.6454], ["O", 0.9981, 0.3586, 0.7638], ["Zn", 0.5339, 0.8902, 0.8336], ["O", 0.3751, 0.6261, 0.793], ["Zn", 0.8532, 0.02, 0.7049], ["Zn", 0.3343, 0.4856, 0.9411], ["Al", 0.3294, 0.8583, 0.8911], ["Zn", 0.3147, 0.3236, 0.6402], ["O", 0.2221, 0.3863, 0.8135], ["O", 0.813, 0.1648, 0.6928], ["Al", 0.4982, 0.171, 0.6413], ["Al", 0.4984, 0.51, 0.7047], ["Al", 0.6611, 0.6711, 0.9468], ["Zn", 0.1096, 0.0021, 0.7489], ["Zn", 0.0018, 0.143, 0.6429], ["O", 0.8396, 0.6702, 0.6252], ["O", 0.3412, 0.813, 0.8192], ["O", 0.6679, 0.8409, 0.7144], ["O", 0.6955, 0.2203, 0.7669], ["O", 0.9055, 0.885, 0.804], ["Al", 0.3464, 0.7647, 0.7842], ["Zn", 0.6794, 0.2131, 0.7047], ["O", 0.3711, 0.7857, 0.7067], ["O", 0.1415, 0.145, 0.7769], ["O", 0.8724, 0.5334, 0.7716], ["O", 0.1243, 0.8703, 0.7733], ["Al", 0.7591, 0.8672, 0.7865], ["Zn", 0.8814, 0.8351, 0.646], ["O", 0.1784, 0.7052, 0.9083], ["O", 0.8448, 0.9666, 0.6641], ["O", 0.0193, 0.5261, 0.6268], ["O", 0.2693, 0.6047, 0.9609], ["O", 0.873, 0.5643, 0.6747], ["Zn", 0.3746, 0.8732, 0.6473], ["O", 0.5139, 0.0327, 0.6242], ["O", 0.174, 0.1681, 0.6649], ["Zn", 0.4329, 0.9338, 0.7329], ["Zn", 0.694, 0.5223, 0.7848], ["Al", 0.1823, 0.7141, 0.8394], ["O", 0.7908, 0.0243, 0.7702], ["Zn", 0.2455, 0.6016, 0.7224], ["Zn", 0.8592, 0.3459, 0.898], ["O", 0.7056, 0.8369, 0.9628], ["Zn", 0.9974, 0.1633, 0.895], ["Zn", 0.0617, 0.8568, 0.705], ["Al", 0.9056, 0.5397, 0.8258], ["O", 0.0582, 0.2032, 0.7193], ["Al", 0.5161, 0.7773, 0.695], ["O", 0.869, 0.5257, 0.9111], ["Zn", 0.109, 0.9681, 0.8043], ["O", 0.1001, 0.0349, 0.8431], ["O", 0.6874, 0.1909, 0.9152], ["O", 0.9961, 0.8178, 0.8992], ["O", 0.9254, 0.1277, 0.8281], ["Al", 0.186, 0.4779, 0.8846], ["O", 0.4201, 0.573, 0.7281], ["O", 0.7007, 0.7174, 0.7646], ["O", 0.3865, 0.3244, 0.7001], ["O", 0.7939, 0.8498, 0.8595], ["Zn", 0.9831, 0.3279, 0.7012], ["O", 0.3428, 0.1698, 0.6236], ["O", 0.5072, 0.5384, 0.9619], ["Zn", 0.1529, 0.4993, 0.6483], ["O", 0.5005, 0.6235, 0.6761], ["O", 0.2312, 0.5839, 0.8524], ["O", 0.3387, 0.5517, 0.9049], ["O", 0.7917, 0.6328, 0.9609], ["O", 0.7074, 0.3435, 0.9626], ["O", 0.8207, 0.1207, 0.6252], ["O", 0.8156, 0.2008, 0.8708], ["Al", 0.3306, 0.9908, 0.9471], ["O", 0.147, 0.4852, 0.6887], ["Al", 0.8438, 0.3695, 0.7582], ["O", 0.0425, 0.0027, 0.6226], ["O", 0.1987, 0.311, 0.9602], ["O", 0.496, 0.4337, 0.7794], ["Al", 0.8445, 0.5553, 0.7104], ["O", 0.3457, 0.6685, 0.6284], ["O", 0.6394, 0.8177, 0.8135], ["O", 0.2106, 0.8342, 0.9628], ["O", 0.6556, 0.0808, 0.8186], ["O", 0.8269, 0.3954, 0.7215], ["O", 0.4862, 0.5921, 0.8491], ["O", 0.7869, 0.1256, 0.9638], ["Al", 0.0516, 0.6885, 0.7653], ["Zn", 0.668, 0.0405, 0.8907], ["Zn", 0.6787, 0.6803, 0.8354], ["O", 0.8303, 0.0137, 0.9121], ["O", 0.2114, 0.6835, 0.7579], ["Zn", 0.8331, 0.8304, 0.8969], ["O", 0.8928, 0.3726, 0.8219], ["O", 0.6478, 0.8101, 0.6241], ["O", 0.496, 0.114, 0.7203], ["O", 0.0613, 0.4387, 0.9128], ["Zn", 0.1516, 0.9833, 0.8817], ["O", 0.2262, 0.8577, 0.8633], ["Zn", 0.3093, 0.3103, 0.7846], ["Al", 0.7521, 0.7588, 0.7296], ["O", 0.074, 0.6373, 0.8074], ["O", 0.5004, 0.0481, 0.9635], ["O", 0.9918, 0.0349, 0.9624], ["Zn", 0.9864, 0.1767, 0.7612], ["Zn", 0.0726, 0.4368, 0.8001], ["Zn", 0.5095, 0.679, 0.8855], ["O", 0.572, 0.2658, 0.6738], ["Al", 0.1958, 0.2035, 0.7014], ["Al", 0.8171, 0.1997, 0.8343], ["Al", 0.9112, 0.9661, 0.8358], ["Al", 0.4977, 0.6593, 0.64], ["Zn", 0.1271, 0.2297, 0.838], ["O", 0.1389, 0.1161, 0.9099], ["O", 0.1234, 0.3091, 0.8727], ["O", 0.3472, 0.0421, 0.6655], ["Zn", 0.4869, 0.5959, 0.7662], ["O", 0.9995, 0.6118, 0.8579], ["O", 0.7637, 0.5694, 0.8229], ["O", 0.3533, 0.9954, 0.912], ["Zn", 0.7388, 0.4452, 0.6504], ["O", 0.2236, 0.0658, 0.7136], ["O", 0.1998, 0.8568, 0.6256], ["O", 0.054, 0.8618, 0.6661], ["Al", 0.7064, 0.9717, 0.6457], ["Al", 0.8287, 0.0035, 0.9482], ["Al", 0.655, 0.0634, 0.7812], ["O", 0.9936, 0.6904, 0.7278], ["Al", 0.409, 0.1589, 0.6962], ["Al", 0.1376, 0.5875, 0.9371], ["O", 0.4741, 0.4996, 0.6253]]}, "definitions": "The barrier for holes is the channel's valence edge less the insulator's, and that for electrons is the insulator's conduction edge less the channel's. By our own rule, the glass's valence edge passes over one filled level for every 20 anions, which in oxides usually puts it 0.2 to 0.7 eV under the highest, and with nitrogen can put it further. Its conduction edge passes over up to as many empty levels that are spread over fewer than ten atoms.", "run_times": ["r²SCAN and HSE06 on the channel's crystal (4 atoms): 11 s on 16 vCPUs (Intel Xeon).", "melt, quench and vibrations of the glass with PET-MAD, 6 runs (135 atoms): 1,698 to 4,208 s each on 4 vCPUs (AMD EPYC, Intel Xeon).", "r²SCAN relaxation of the glass in the DFT code, 6 runs (135 atoms): 118 to 865 s each on 16 vCPUs (AMD EPYC, Intel Xeon).", "levels of the glass in the DFT code, once with HSE06 and twice with dielectric-dependent PBE0, 6 runs (135 atoms): 339 to 530 s each on 16 vCPUs (AMD EPYC).", "melt and quench of the insulator on the channel with PET-MAD, 10 runs (312 atoms): 685 to 1,460 s each on 16 vCPUs (AMD EPYC, Intel Xeon).", "r²SCAN relaxation of the stack in the DFT code, 10 runs (402 atoms): 312 to 568 s each on 16 vCPUs (AMD EPYC, Intel Xeon)."]}